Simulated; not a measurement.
{"formula": "Ba2LaPd4Sn3", "space_group": "P-4m2", "property": "plasma frequency and Fermi velocity", "method": {"name": "r²SCAN", "program": "The DFT code and BoltzTraP2 26.3.1", "known_error": "In our tests on 28 metals, its plasma frequencies missed the measured ones by 13% in the median and were mostly too high, most of all in the magnets Fe and FeSn, at 1.7 and 2.6 times the measured."}, "notes": ["BoltzTraP2 interpolated the bands from 544 irreducible k-points. The sums over the Fermi surface are at 300 K, without spin–orbit coupling. The plasma frequency is Drude's, unscreened. All electrons are taken to have one mean free path λ, which isn't calculated. Correlations that make electrons heavier are left out."], "values": {"plasma_frequency_eV": 2.88, "rms_fermi_velocity_1e5_m_per_s": 3.91, "resistivity_times_mean_free_path_1e-16_ohm_m2": 25.3, "lowest_plasma_frequency_eV": 1.45, "highest_plasma_frequency_eV": 3.38, "resistivity_times_mean_free_path_along_best_axis_1e-16_ohm_m2": 18.3, "resistivity_times_mean_free_path_along_worst_axis_1e-16_ohm_m2": 106}, "structure": {"cell": {"a": 4.806, "c": 11.185}, "sites": [["Ba", "2g", 0, 0.5, 0.2709], ["La", "1a", 0, 0, 0], ["Pd", "1c", 0.5, 0.5, 0.5], ["Pd", "1d", 0, 0, 0.5], ["Pd", "2g", 0, 0.5, 0.8553], ["Sn", "1b", 0.5, 0.5, 0], ["Sn", "2g", 0, 0.5, 0.6132]], "relaxed_in": "r²SCAN", "starting_structure": "a calculated one from the Alexandria database"}, "ground_state": {"method": "r²SCAN", "program": "dft", "energy_above_hull_meV_per_atom": 58, "magnetic_order": "none"}, "notes_on_the_results": {"notes": ["The plasma frequency is 3.38 eV in the ab plane and 1.45 along c, with a root mean square of 2.88. On their own k-mesh, these sums have 0.54 states per eV and atom at the Fermi level.", "The resistivity times λ is 18.3 × 10⁻¹⁶ Ω m² in the ab plane and 106 along c, with a harmonic mean of 25.3."]}, "run_times": {"this_property": ["r²SCAN single point with band energies (10 atoms, 192 k-points, bands at 40 k-points): 32 s on 4 vCPUs (AMD EPYC).", "r²SCAN single point with band energies, 6 runs (10 atoms, 192 k-points): from 13 s (bands at 92 k-points) to 47 s (bands at 320 k-points) on 16 vCPUs (AMD EPYC), summing to 3.2 min.", "BoltzTraP2, band interpolation and Boltzmann transport, 4 runs (10 atoms, 7 bands): from 2 s (40 irreducible k-points) to 4 s (544 irreducible k-points) on 4 vCPUs (AMD EPYC), summing to 10 s.", "Together these used 53 vCPU-minutes."]}}